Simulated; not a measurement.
{"series": "Ions by the loss of L from BL (L neutral), in the gas", "what_changes": "the ligand L", "about": "These values are gathered from the members' own records, and the series may have further members that aren't given here. A pair of members is compared in the methods that have both. The methods disagree on it if two put it in opposite orders, each by more than any stated margin, and it's otherwise too close to tell if one is within that margin. Signs are counted likewise. A percentage is null where the mean size is within the margin. Agreement between methods doesn't show that they're right.", "quantities": [{"quantity": "the threshold at 0 K of dissociative ionisation, in eV", "methods_and_checks": ["A threshold is the least energy that an electron has to bring for the parts at rest, with no barrier or resonance calculated, and a negative one means that the step gives out energy. Single points in PySCF, in a triple-zeta basis with diffuse functions (quadruple zeta for CCSD(T)), on ωB97X-D3(BJ) structures, with a shared spin–orbit shift and, unless the value is vertical, zero-point energy. A member may never have been made. Each ion has the lowest form that any start reached. Other isomers weren't searched for, and may lie lower. The check that follows covers only the members that are marked as within it. On 16 measured thresholds of dissociative ionisation (of halomethanes, three hydrides and three carbonyls), ωB97M-V is off by a mean of 0.25 eV (2.1%), which passes the limit of 3% that was set beforehand, as do its trends."], "members": [{"member": "e⁻ + B(CO) → B⁺ + CO + 2 e⁻ (L = CO, carbonyl)", "ωB97M-V": 9.19, "PBE0-D3(BJ)": 10.27, "r²SCAN-D4": 10.68, "B2GP-PLYP-D3(BJ)": 9.46, "CCSD(T)": 8.98}, {"member": "e⁻ + B(PH3) → B⁺ + PH3 + 2 e⁻ (L = PH3, phosphine)", "note": "The methods disagree on the spin of B(PH3): the quartet is lower in r²SCAN-D4, by up to 0.05 eV. The relaxed B(PH3) is taken as the doublet in every method.", "ωB97M-V": 8.63, "PBE0-D3(BJ)": 9.34, "r²SCAN-D4": 9.51, "B2GP-PLYP-D3(BJ)": 8.86, "CCSD(T)": 8.61}, {"member": "e⁻ + B(AsH3) → B⁺ + AsH3 + 2 e⁻ (L = AsH3, arsine)", "ωB97M-V": 8.43, "PBE0-D3(BJ)": 9.11, "r²SCAN-D4": 9.24, "B2GP-PLYP-D3(BJ)": 8.68, "CCSD(T)": 8.41}, {"member": "e⁻ + B(NH3) → B⁺ + NH3 + 2 e⁻ (L = NH3, ammine)", "ωB97M-V": 8.79, "PBE0-D3(BJ)": 9.39, "r²SCAN-D4": 9.5, "B2GP-PLYP-D3(BJ)": 8.98, "CCSD(T)": 8.71}, {"member": "e⁻ + B(NMe3) → B⁺ + NMe3 + 2 e⁻ (L = NMe3, trimethylamine)", "ωB97M-V": 9.15, "PBE0-D3(BJ)": 9.73, "r²SCAN-D4": 9.87, "B2GP-PLYP-D3(BJ)": 9.37, "CCSD(T)": 9.14}, {"member": "e⁻ + B(OH2) → B⁺ + H2O + 2 e⁻ (L = OH2, aqua)", "ωB97M-V": 8.48, "PBE0-D3(BJ)": 9.0, "r²SCAN-D4": 9.14, "B2GP-PLYP-D3(BJ)": 8.63, "CCSD(T)": 8.36}], "agreement": {"margin": 0.05, "all methods": {"on_each_member's_sign": {"agree": 6, "disagree": 0}, "on_each_pair's_order": {"agree": 12, "disagree": 1, "too_close_to_tell": 2}}, "PBE0-D3(BJ) against ωB97M-V": {"on_each_member's_sign": {"agree": 6, "disagree": 0}, "on_each_pair's_order": {"agree": 12, "disagree": 0, "too_close_to_tell": 3}, "mean_difference": 0.695, "mean_absolute_difference_as_percent_of_the_mean_size": 7.9, "mean_absolute_difference_in_changes_between_members_as_percent_of_their_mean_size": 54.8}, "r²SCAN-D4 against ωB97M-V": {"on_each_member's_sign": {"agree": 6, "disagree": 0}, "on_each_pair's_order": {"agree": 12, "disagree": 0, "too_close_to_tell": 3}, "mean_difference": 0.878, "mean_absolute_difference_as_percent_of_the_mean_size": 10.0, "mean_absolute_difference_in_changes_between_members_as_percent_of_their_mean_size": 79.6}, "B2GP-PLYP-D3(BJ) against ωB97M-V": {"on_each_member's_sign": {"agree": 6, "disagree": 0}, "on_each_pair's_order": {"agree": 13, "disagree": 0, "too_close_to_tell": 2}, "mean_difference": 0.218, "mean_absolute_difference_as_percent_of_the_mean_size": 2.5, "mean_absolute_difference_in_changes_between_members_as_percent_of_their_mean_size": 13.2}, "CCSD(T) against ωB97M-V": {"on_each_member's_sign": {"agree": 6, "disagree": 0}, "on_each_pair's_order": {"agree": 13, "disagree": 0, "too_close_to_tell": 2}, "mean_difference": -0.0767, "mean_absolute_difference_as_percent_of_the_mean_size": 0.9, "mean_absolute_difference_in_changes_between_members_as_percent_of_their_mean_size": 22.8}}}, {"quantity": "the threshold at 0 K of dissociative attachment, with the electron on what remains, in eV", "methods_and_checks": ["A threshold is the least energy that an electron has to bring for the parts at rest, with no barrier or resonance calculated, and a negative one means that the step gives out energy. Single points in PySCF, in a triple-zeta basis with diffuse functions (quadruple zeta for CCSD(T)), on ωB97X-D3(BJ) structures, with a shared spin–orbit shift and, unless the value is vertical, zero-point energy. A member may never have been made. Each ion has the lowest form that any start reached. Other isomers weren't searched for, and may lie lower. Thresholds of attachment aren't checked against measurements."], "members": [{"member": "e⁻ + B(CO) → B⁻ + CO (L = CO, carbonyl)", "ωB97M-V": 0.62, "PBE0-D3(BJ)": 1.16, "r²SCAN-D4": 1.34, "B2GP-PLYP-D3(BJ)": 0.78, "CCSD(T)": 0.49}, {"member": "e⁻ + B(PH3) → B⁻ + PH3 (L = PH3, phosphine)", "note": "The methods disagree on the spin of B(PH3): the quartet is lower in r²SCAN-D4, by up to 0.05 eV. The relaxed B(PH3) is taken as the doublet in every method.", "ωB97M-V": 0.06, "PBE0-D3(BJ)": 0.23, "r²SCAN-D4": 0.18, "B2GP-PLYP-D3(BJ)": 0.18, "CCSD(T)": 0.12}, {"member": "e⁻ + B(AsH3) → B⁻ + AsH3 (L = AsH3, arsine)", "ωB97M-V": -0.14, "PBE0-D3(BJ)": 0.0, "r²SCAN-D4": -0.09, "B2GP-PLYP-D3(BJ)": -0.01, "CCSD(T)": -0.07}, {"member": "e⁻ + B(NH3) → B⁻ + NH3 (L = NH3, ammine)", "ωB97M-V": 0.22, "PBE0-D3(BJ)": 0.28, "r²SCAN-D4": 0.17, "B2GP-PLYP-D3(BJ)": 0.29, "CCSD(T)": 0.23}, {"member": "e⁻ + B(NMe3) → B⁻ + NMe3 (L = NMe3, trimethylamine)", "ωB97M-V": 0.58, "PBE0-D3(BJ)": 0.62, "r²SCAN-D4": 0.53, "B2GP-PLYP-D3(BJ)": 0.68, "CCSD(T)": 0.66}, {"member": "e⁻ + B(OH2) → B⁻ + H2O (L = OH2, aqua)", "ωB97M-V": -0.09, "PBE0-D3(BJ)": -0.11, "r²SCAN-D4": -0.2, "B2GP-PLYP-D3(BJ)": -0.05, "CCSD(T)": -0.12}], "agreement": {"margin": 0.05, "all methods": {"on_each_member's_sign": {"agree": 4, "disagree": 0, "too_close_to_tell": 2}, "on_each_pair's_order": {"agree": 12, "disagree": 1, "too_close_to_tell": 2}}, "PBE0-D3(BJ) against ωB97M-V": {"on_each_member's_sign": {"agree": 5, "disagree": 0, "too_close_to_tell": 1}, "on_each_pair's_order": {"agree": 12, "disagree": 0, "too_close_to_tell": 3}, "mean_difference": 0.155, "mean_absolute_difference_as_percent_of_the_mean_size": 56.7, "mean_absolute_difference_in_changes_between_members_as_percent_of_their_mean_size": 54.8}, "r²SCAN-D4 against ωB97M-V": {"on_each_member's_sign": {"agree": 6, "disagree": 0}, "on_each_pair's_order": {"agree": 12, "disagree": 0, "too_close_to_tell": 3}, "mean_difference": 0.113, "mean_absolute_difference_as_percent_of_the_mean_size": 64.3, "mean_absolute_difference_in_changes_between_members_as_percent_of_their_mean_size": 79.7}, "B2GP-PLYP-D3(BJ) against ωB97M-V": {"on_each_member's_sign": {"agree": 4, "disagree": 0, "too_close_to_tell": 2}, "on_each_pair's_order": {"agree": 13, "disagree": 0, "too_close_to_tell": 2}, "mean_difference": 0.103, "mean_absolute_difference_as_percent_of_the_mean_size": 36.3, "mean_absolute_difference_in_changes_between_members_as_percent_of_their_mean_size": 13.4}, "CCSD(T) against ωB97M-V": {"on_each_member's_sign": {"agree": 6, "disagree": 0}, "on_each_pair's_order": {"agree": 13, "disagree": 0, "too_close_to_tell": 2}, "mean_difference": 0.01, "mean_absolute_difference_as_percent_of_the_mean_size": 22.2, "mean_absolute_difference_in_changes_between_members_as_percent_of_their_mean_size": 23.5}}}]}